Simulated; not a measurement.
{"property": "formation energy and charge levels of a defect in a 2D semiconductor or insulator", "host": "monolayer InSe (GaSe type)", "formula": "InSe", "defect": "C on a site of In", "symbol": "C_In", "series": ["Atoms on a site of In, in monolayer InSe, with what is put in changing", "Monolayers with C on the site of a cation, with the host changing"], "method": "Plane-wave PAW DFT in our DFT code, on a free-standing monolayer that repeats only in its plane, with no symmetry and no vibrations. r²SCAN+rVV10 made 70 rough relaxations in a cell of 36 sites at one k-point, from different sites, remade bonds, random moves and net spins, and from the lowest neutral shapes among 120 relaxations in the learned potential PET-MAD and in another. r²SCAN+rVV10 relaxed the lowest few at each charge in the main cell of 144 sites at Γ, and HSE06, which has no dispersion here, relaxed the lowest few of those, and each charge's shape at the next. r²SCAN+rVV10 also tried HSE06's lowest. rev-vdW-DF2 relaxed only r²SCAN+rVV10's lowest, or failing that HSE06's. Each of these three functionals has its own lattice, which is held. Forces were brought under 0.025 eV/Å. The charges from −2 to +2 were tried. The screened hybrid is a single point on HSE06's structure. It is r²SCAN with a share of exact exchange that follows the sheet's calculated screening, from 14% at short range to 100% at long range. Spin–orbit coupling is only in the values that name it, which are single points with any moment along the normal. Each listed charge's lowest state in the main cell was tested by our DFT code's search for lower electronic states. A charged cell is corrected to a lone defect by our own form of the dielectric-slab correction (after Komsa and others, Phys. Rev. X 4, 031044), with r²SCAN+rVV10's static polarisabilities and the far atoms' potentials.", "lab_check_and_known_error": "This kind missed its lab check for levels, sites and ionisation energies, and passed it for the type of doping. The levels were measured by tunnelling in Mo and W dichalcogenides on substrates, while these sheets are free, and are themselves uncertain by 0.1 to 0.35 eV. With spin–orbit shifts added, HSE06's one-electron levels missed 21 measured depths by 0.30 eV on average (14% of the gap, against a mark of 10%), mostly by being shallower, and ordered 87% of clearly different pairs rightly. Its charge transition levels missed 12 by 0.29 eV (15%), the screened hybrid's by 0.27 (14%), and both ordered only 55% rightly. HSE06 had the measured type of doping in 24 of 26 cases, and the site, shape or spin in 10 of 14, some of them measured on thicker crystals, and two hosts' ionisation energies missed by 3% on average. Before doubtful measurements were set aside those were 25 of 29, 10 of 15 and, for three hosts, 6%. No formation energy was checked against a measurement. In r²SCAN+rVV10, and mostly in Mo and W dichalcogenides, a cell about twice as large moved formation energies and levels by 0.02 eV on average (under 1% of the mean energy or gap), though a shallow carrier's can move by 0.2. In that functional VASP repeated 49 formation energies to 0.02 eV on average (0.7% of their mean size), and 99 levels to under 0.01 eV (0.3% of the gap). In 59 cases from across this kind, a search with three times the starts found an HSE06 state that was over 0.1 eV lower (4% of a typical gap) at 10 of 195 charges, by up to 0.85 eV, though at none in a Mo or W dichalcogenide.", "definitions": "A defect counts as named while its guests stay near their sites and no other atom leaves its own by most of a bond. Other defects of the same atoms, such as swaps, weren't searched in full. Charge transition levels are thermodynamic, between the lowest shapes and spins found at each charge, and include the weakly screened energy of charging a sheet in vacuum. Of the band gaps, only the screened hybrid's and G₀W₀'s have that energy too, so a level just beyond another method's edge (a negative depth) can be inside a free sheet's gap. The screened hybrid's depths can be a few tenths of an eV too large, as its gap is mostly wider than G₀W₀'s and lacks spin–orbit coupling. A substrate or a dielectric would narrow the gap, and make donors and acceptors shallower. A carrier spreads over the cell if its mean weight on the outer half of the atoms is over 60% of that on all. A charge that is only such a carrier isn't counted, and a method that doesn't hold a charge has no value for its levels. A defect that is positive at mid-gap acts as a donor, and one that is negative as an acceptor, while a neutral one may still be a deep trap. There two charges are given where a level lies within 0.1 eV, and a neutral defect's spread carrier counts as given up. The screening length is 2π times the in-plane polarisability. One-electron levels are Kohn–Sham eigenvalues above that method's valence band, aligned by the far atoms with no charge correction. They're among the ten bands on either side of the last filled one, less those that spread over the cell. Without spin or spin–orbit coupling each holds two electrons. HSE06's solid reservoirs have r²SCAN+rVV10's cells, which are scaled to its own minimum unless they hold layers, chains or molecules. In a limit that is rich in one of the host's elements, the monolayer sets the other's, and no further compound is considered. A method in which the monolayer is unstable against its elements has no such limits. Heights count from the bent sheet, and nearest atoms are in Å from the defect's middle, with z along the normal. Moments are Hirshfeld's. A small v is a vacancy.", "notes": ["At the charge +2, r²SCAN+rVV10 didn't hold a further hole at the defect.", "In r²SCAN+rVV10 the level to the charge -2 lies well inside the conduction band, and isn't listed."], "host_values": {"lattice_constants_Å": {"HSE06": [4.039], "r²SCAN+rVV10": [4.007], "rev-vdW-DF2": [4.049]}, "bonds_in_HSE06_Å": {"In–Se": [2.65], "In–In": [2.8]}, "band_gap_eV": {"HSE06": 2.27, "screened hybrid": 3.18, "r²SCAN+rVV10": 2.07, "rev-vdW-DF2": 1.46, "r²SCAN+rVV10 with spin–orbit coupling": 2.05, "G₀W₀ from r²SCAN, on HSE06's structure": 3.02}, "valence_band_from_the_vacuum_eV": {"HSE06": -6.43, "screened hybrid": -6.95, "r²SCAN+rVV10": -6.27, "rev-vdW-DF2": -6.16, "r²SCAN+rVV10 with spin–orbit coupling": -6.24}, "static_screening_length_in_r²SCAN+rVV10_Å": 40.1, "carriers_trapped_by_the_perfect_sheet": {"about": "In the same cells and methods, the sheet with no defect was searched for a pair of holes or of electrons that traps itself, from joined atoms and broken bonds, and in HSE06 for a single carrier, from a few distortions. A positive depth means that they are lower trapped than in the band, and a negative one that the state is metastable. No barrier to trapping was calculated, and none of this was checked against a measurement.", "states": [{"carriers": "a hole", "structure_in_HSE06": "No bond is made or broken. The largest moment is 0.09 μB, on Se.", "transition": "(+1/0)", "above_the_valence_band_eV": {"HSE06": -0.24, "screened hybrid": 0.2}}, {"carriers": "two holes", "structure_in_HSE06": "One In lies 1.09 Å outwards from a site of In, with 3 Se at 2.52 Å. One In lies 1.09 Å outwards from a site of In, with 3 Se at 2.52 Å. Those two sites are 2.80 Å apart, one above the other.", "transition": "(+2/0)", "above_the_valence_band_eV": {"HSE06": -0.41, "screened hybrid": -0.05, "r²SCAN+rVV10": -0.74}}]}, "formation_energy_eV_per_formula_unit": {"HSE06": -1.29, "r²SCAN+rVV10": -1.2, "rev-vdW-DF2": -0.89}}, "formation_energy_when_neutral_eV": {"from graphite and solid In (I4/mmm)": {"HSE06": 5.27, "r²SCAN+rVV10": 5.17, "rev-vdW-DF2": 4.86}, "on the two limits": "They are lower bounds, since a guest's own compounds with the host's elements may form first, which can raise them by several eV.", "In-rich, with C from graphite": {"HSE06": 5.27, "r²SCAN+rVV10": 5.17, "rev-vdW-DF2": 4.86}, "Se-rich, with C from graphite": {"HSE06": 3.98, "r²SCAN+rVV10": 3.97, "rev-vdW-DF2": 3.98}}, "charge_with_the_Fermi_level_at_mid_gap": {"HSE06": "+1 or 0", "screened hybrid": "+1 or 0", "r²SCAN+rVV10": "+1 or 0", "rev-vdW-DF2": "+1"}, "charges_stable_within_the_gap": {"HSE06": [1, 0, -1], "screened hybrid": [1, 0, -1]}, "charge_transition_levels": [{"transition": "(+1/0)", "from_the_vacuum_eV": {"HSE06": -5.21, "screened hybrid": -5.44, "r²SCAN+rVV10": -5.28, "rev-vdW-DF2": -5.14, "r²SCAN+rVV10 with spin–orbit coupling": -5.28}, "above_the_valence_band_eV": {"HSE06": 1.23, "screened hybrid": 1.5, "r²SCAN+rVV10": 0.99, "rev-vdW-DF2": 1.02, "r²SCAN+rVV10 with spin–orbit coupling": 0.96}, "below_the_conduction_band_eV": {"HSE06": 1.04, "screened hybrid": 1.67, "r²SCAN+rVV10": 1.08, "rev-vdW-DF2": 0.44, "r²SCAN+rVV10 with spin–orbit coupling": 1.08}}, {"transition": "(0/-1)", "from_the_vacuum_eV": {"HSE06": -4.45, "screened hybrid": -4.48, "r²SCAN+rVV10": -4.52, "rev-vdW-DF2": -4.7, "r²SCAN+rVV10 with spin–orbit coupling": -4.52}, "above_the_valence_band_eV": {"HSE06": 1.98, "screened hybrid": 2.47, "r²SCAN+rVV10": 1.75, "rev-vdW-DF2": 1.46, "r²SCAN+rVV10 with spin–orbit coupling": 1.72}, "below_the_conduction_band_eV": {"HSE06": 0.28, "screened hybrid": 0.71, "r²SCAN+rVV10": 0.32, "rev-vdW-DF2": 0.01, "r²SCAN+rVV10 with spin–orbit coupling": 0.32}}], "agreement_of_the_methods": "HSE06, r²SCAN+rVV10 and rev-vdW-DF2 agree on the sign of the formation energy from the elements, and span 0.41 eV, or 8% of the largest. HSE06, screened hybrid, r²SCAN+rVV10 and rev-vdW-DF2 agree on its charge at mid-gap, though a level lies close to there. From the vacuum, the 4 functionals' (+1/0) levels span 0.30 eV, or 13% of HSE06's gap. From the vacuum, the 4 functionals' (0/-1) levels span 0.25 eV, or 11% of HSE06's gap.", "states": [{"charge": 1, "method": "HSE06", "net_spin_μB": 0, "structure": "One C lies 0.08 Å inwards from a site of In, with 3 Se at 2.03 Å and 1 In at 2.27 Å. Around a taken site of In, Se–Se has closed from 4.04 to 3.13 Å (×3).", "Bader_charges_e": ["C -0.68"], "one_electron_levels_in_the_gap_eV": {"HSE06": ["2.06: empty, 56% on Se, 39% on In, 5% on C"], "r²SCAN+rVV10 with spin–orbit coupling": ["1.68 (×2): empty"]}, "charge_correction_eV": 0.67, "nearest_atoms": ["C 0.00 0.00 1.25", "Se 0.00 1.81 2.16", "Se -1.57 -0.90 2.16", "Se 1.57 -0.90 2.16", "In 0.00 0.00 -1.02", "In 1.91 -3.53 1.26", "In 4.01 0.11 1.27", "In -1.91 -3.53 1.27", "In -2.10 3.42 1.28", "In 2.10 3.42 1.28", "In -4.01 0.11 1.28"]}, {"charge": 0, "method": "HSE06", "net_spin_μB": 1, "structure": "One C lies 0.35 Å inwards and 0.76 Å sideways from a site of In, with 2 Se at 1.93 Å and 1 In at 2.19 Å. From it, that site's other neighbours are 1 Se at 3.51 Å. Around a taken site of In, Se–Se has closed from 4.04 to 3.09 Å. The sheet bends by 0.1 Å across the cell.", "largest_moments_μB": ["C 0.60", "Se 0.07", "Se 0.07"], "Bader_charges_e": ["C -0.74"], "one_electron_levels_in_the_gap_eV": {"HSE06": ["0.06: up, filled, 59% on Se, 24% on In, 17% on C", "0.30: up, filled, 64% on Se, 22% on In, 14% on C", "0.23: down, filled, 74% on Se, 25% on In", "2.20: down, empty, 42% on Se, 34% on In, 24% on C", "2.27: down, empty, 46% on Se, 36% on In, 17% on C"], "r²SCAN+rVV10 with spin–orbit coupling": ["0.13: filled", "0.28: filled", "0.44: filled", "1.90: empty"]}, "nearest_atoms": ["C 0.00 0.00 1.01", "Se 1.54 -0.32 2.13", "Se -1.54 -0.32 2.13", "In 0.00 0.61 -1.09", "Se 0.00 3.07 2.72", "In -1.96 -2.85 1.27", "In 1.96 -2.86 1.27", "In -3.93 0.87 1.27", "In 3.93 0.87 1.26", "In 1.93 4.28 1.58", "In -1.93 4.28 1.58", "Se 1.95 -0.42 -2.56", "Se -1.95 -0.42 -2.56"], "next_states_found": [{"higher_by_eV": {"HSE06": 0.42}, "net_spin_μB": 1, "structure": "One C lies 0.07 Å inwards from a site of In, with 3 Se at 2.08 Å and 1 In at 2.27 Å. Around a taken site of In, Se–Se has closed from 4.04 to 3.23 Å (×2) and Se–Se has closed from 4.04 to 3.24 Å."}]}, {"charge": -1, "method": "HSE06", "net_spin_μB": 0, "structure": "One C lies 0.48 Å inwards and 1.25 Å sideways from a site of In, with 2 Se at 2.00 Å and 1 In at 2.16 Å. From it, that site's other neighbours are 1 Se at 3.99 Å. Around a taken site of In, Se–Se has closed from 4.04 to 3.10 Å.", "Bader_charges_e": ["C -0.85"], "one_electron_levels_in_the_gap_eV": {"HSE06": ["0.10: filled, 67% on Se, 32% on In", "0.15: filled, 64% on Se, 36% on In", "0.29: filled, 74% on Se, 25% on In", "0.95: filled, 41% on C, 37% on Se, 21% on In"], "r²SCAN+rVV10 with spin–orbit coupling": ["0.03 (×2): filled", "0.13 (×4): filled", "0.35 (×2): filled", "0.91 (×2): filled"]}, "charge_correction_eV": 0.67, "nearest_atoms": ["C 0.00 -0.62 0.87", "Se 1.55 -0.44 2.12", "Se -1.55 -0.44 2.12", "In 0.00 0.42 -1.02", "Se 0.00 2.92 2.70", "In -1.93 -2.91 1.30", "In 1.93 -2.91 1.30", "In 2.00 -2.93 -1.47", "In -2.00 -2.93 -1.47", "In 3.88 0.71 1.28", "In -3.88 0.71 1.28", "Se 0.00 -4.09 2.65", "Se 1.95 -0.55 -2.60", "Se -1.95 -0.55 -2.60", "In -1.93 4.13 1.56", "In 1.93 4.13 1.56"]}], "run_times": ["r²SCAN+rVV10 single point in our DFT code (36 atoms): 12 s on 4 vCPUs (AMD EPYC).", "r²SCAN+rVV10 rough relaxations of the search, up to eight in turn, in our DFT code, 16 runs (36 atoms): 86 to 1,641 s each on 4 vCPUs (AMD EPYC, Intel Xeon).", "relaxations with a learned potential, and not DFT (36 atoms): 5 s on one shared H100.", "relaxations with the learned potential PET-MAD, and not DFT (36 atoms): 122 s on 16 vCPUs (AMD EPYC).", "r²SCAN+rVV10 single point in our DFT code, 5 runs (144 atoms): 79 to 478 s each on 16 vCPUs (AMD EPYC, Intel Xeon).", "r²SCAN+rVV10 relaxation in our DFT code, 11 runs (144 atoms): 181 to 1,173 s each on 16 vCPUs (AMD EPYC, AMD EPYC 9755, Intel Xeon, Intel Xeon 6975P-C).", "HSE06 single point in our DFT code (144 atoms): 15 s on one H200.", "HSE06 relaxation in our DFT code, 9 runs (144 atoms): 15 to 45 s each on one H100.", "HSE06 search for a lower electronic state in our DFT code, 3 runs (144 atoms): 55 to 77 s each on one H100.", "r²SCAN+rVV10 search for a lower electronic state in our DFT code, 3 runs (144 atoms): 280 to 713 s each on 16 vCPUs (AMD EPYC, Intel Xeon).", "screened hybrid single point in our DFT code (144 atoms): 53 s on one H200.", "screened hybrid single point with a search for a lower electronic state in our DFT code, 3 runs (144 atoms): 77 to 160 s each on one H100.", "rev-vdW-DF2 single point in our DFT code (144 atoms): 48 s on 16 vCPUs (AMD EPYC).", "rev-vdW-DF2 relaxation with a search for a lower electronic state in our DFT code, 3 runs (144 atoms): 108 to 295 s each on 16 vCPUs (AMD EPYC).", "r²SCAN+rVV10 spin–orbit single point in our DFT code (144 atoms): 18 s on one H200.", "r²SCAN+rVV10 spin–orbit single point with a search for a lower electronic state in our DFT code, 3 runs (144 atoms): 22 to 55 s each on one H100."]}